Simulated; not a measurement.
{"formula": "Ag2MgSiSe3S", "space_group": "Cm", "property": "band gap under pressure", "method": {"name": "r²SCAN, from cells of slightly less and more volume with the shape and atoms relaxed, at 0 K", "program": "dft", "known_error": "In our tests of r²SCAN on nine mostly stiff crystals without moments, the gap's dE/d ln V was on average 1.0 eV from the measured one and its dE/dP 7 meV per GPa, though a soft crystal's error per GPa can be many times that."}, "notes": ["The remaining notes are on the crystal's structure and ground state.", "r²SCAN puts Cu's and Ag's filled d levels too high, so such a compound's gap is typically 0.6 to 1.1 eV too narrow, and can close."], "structure": {"cell": {"a": 7.998, "b": 8.095, "c": 7.183, "beta": 123.52}, "sites": [["Ag", "4b", 0, 0.2327, 0], ["Mg", "2a", 0.4898, 0, 0.482], ["Si", "2a", 1.0006, 0, 0.4858], ["Se", "2a", 0.6573, 0, 0.2548], ["Se", "4b", 0.1082, 0.2273, 0.7121], ["S", "2a", 0.1167, 0, 0.2787]], "relaxed_in": "r²SCAN", "starting_structure": "a calculated one from the Open Quantum Materials Database"}, "values": {"gap_slope_with_pressure_meV_per_GPa": 55.4, "gap_slope_with_log_volume_eV": -3.08, "least_direct_gap_slope_with_log_volume_eV": -2.81, "hydrostatic_bulk_modulus_GPa": 55.7}, "ground_state": {"method": "r²SCAN", "program": "dft", "energy_above_hull_meV_per_atom": 53, "band_gap_eV": 1.36, "magnetic_order": "none"}, "notes_on_the_results": {"notes": ["With 2% less and more volume (steps of 0.02 in ln V), and the shape and atoms relaxed, the pressure changes by +1.17 and −1.06 GPa, which is a bulk modulus of 55.7 GPa. Each 1% of volume changes a by 0.34%, b by 0.34% and c by 0.31%, and the angles too.", "The r²SCAN gap changes by +63 meV when squeezed and by −60 meV when stretched, so dE/d ln V is −3.08 eV and dE/dP is 55.4 meV per GPa.", "The least direct gap changes by +58 meV when squeezed and by −54 meV when stretched, so its dE/d ln V is −2.81 eV and its dE/dP is 50.4 meV per GPa."]}, "run_times": {"this_property": ["r²SCAN relaxation in a fixed cell, 7 runs (8 atoms, 200 k-points): from 12 s (2 steps) to 44 s (5 steps) on 16 vCPUs, summing to 2.7 min.", "r²SCAN single point with band energies, 3 runs (8 atoms, 60 k-points, bands at 60 k-points): 12 to 17 s each on 4 vCPUs (AMD EPYC), summing to 41 s.", "Together these used 46 vCPU-minutes."]}}